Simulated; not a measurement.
{"material": "amorphous Sb₆₀Te₄₀", "family": "selector and phase-change alloys", "design": {"base": "Sb", "second": "Te", "second_percent": 40, "third": null, "third_percent": 0, "fourth": null, "fourth_percent": 0}, "nominal_atomic_percent": {"Sb": 60.0, "Te": 40.0}, "method": "One cell of this glass, which learned potentials quenched from the melt and DFT then relaxed. One cell's values scatter about the glass's. The melts were cooled under a load, which was chosen to bring six trial glasses near their measured densities. So fast a quench leaves more disorder than a real glass has, and the composition may really crystallise or unmix. The cells were relaxed in r²SCAN+rVV10 at one k-point, without spin, first by VASP and then more tightly by our DFT code, which moved this cell's atoms by up to 0.09 Å. The density, the neighbours, the spectrum and HSE06's levels are our DFT code's, of the cells as it left them. The moduli, the formation energy and any dielectric constant are VASP's, of the cells as VASP had left them. A cell counts as relaxed if no force is over 0.15 eV/Å. A learned potential proposes how the ions follow a strain or a field, and directions in which it slides are pinned. That can leave one cell's modulus a fifth too high. The moduli are Voigt's averages, an upper bound. Neighbours are counted within 0.4 Å of the sum of their covalent radii but not across four-membered rings, and their means are over the atoms. The mean bond length averages each kind of bond's median. The formation energy is from the elements' crystals and molecules, whose runs had their own cutoff and k-meshes, with no correction. The electrons' responses are plain r²SCAN's. The spectrum is our DFT code's, of independent electrons on a 2×2×2 mesh, with the empty bands raised by HSE06's shift. Tauc's line is fitted where α is 100,000 to 400,000 per cm. The index is at 1550 nm, from that spectrum alone. The index leaves out the defects' absorption, below the Tauc gap or under 0.25 eV in r²SCAN. A nearly gapless cell's index can be a fifth from the others'. In plain r²SCAN this cell's gap is 0.34 eV at Γ, but 0.09 eV on the spectrum's mesh, so a gap at Γ overstates its band gap.", "check_against_measurements": {"summary": "Against measurements on chalcogenide films and glasses, this method's mean error, and its root-mean-square error in a change, were: density 3% low and 4% (32 cases, and 1 with no value); Young's modulus 14% low and 20% (32 cases); index 7% high and 11% (18 cases); dielectric constant κ 4% high and 24% (8 cases, and 2 with no value); Tauc gap 22% low and 29% (27 cases). Over amorphous materials of all sorts, they were 1% high and 2% for 50 bond lengths, and 1% high and 13% for 53 coordination numbers. Between like materials the Tauc gap did no better than predicting no change. There were too few cases to judge dielectric constant κ. No formation energy or thermal conductivity was compared. The check didn't have our DFT code's relaxation, spectra and levels, so the errors with those are untested.", "properties": {"density": {"bar": "met", "least_change_taken_as_resolved": "10%"}, "Young's modulus": {"bar": "missed, with an error in a change of 20%, against a bar of 13% and 44% for predicting no change", "least_change_taken_as_resolved": "22%"}, "refractive index": {"bar": "missed, with an error in a change of 11%, against a bar of 3.5% and 22% for predicting no change", "least_change_taken_as_resolved": "13%"}, "mean bond length": {"bar": "missed, with an error in a change of 2.7% among films, against a bar of 2% and 22% for predicting no change", "least_change_taken_as_resolved": "4%"}, "mean coordination number": {"bar": "missed, with an error in a change of 13% (15% among films), against a bar of 10% and 69% for predicting no change", "least_change_taken_as_resolved": "17%"}}, "failed": {"Tauc gap, between like materials": "an error in a change of 29%, against a bar of 9% and 24% for predicting no change"}}, "atoms_in_the_cell": {"Sb": 60, "Te": 40}, "density_g_per_cm3": 6.069, "youngs_modulus_gpa": null, "mean_coordination": 2.78, "mean_bond_length_angstrom": 2.902, "formation_energy_ev_per_atom": 0.051, "refractive_index": 5.369, "tauc_gap_ev": 0.41, "bulk_modulus_gpa": null, "shear_modulus_gpa": null, "hse06_gap_between_levels_at_gamma_ev": 0.455, "failures": ["It gave no response to a field. As VASP had left it, its gap in r²SCAN is under 0.25 eV, which is too narrow for a finite field."], "structure_from_the_learned_potential": {"cubic_cell_side_angstrom": 14.789, "positions_angstrom": {"Sb": [[0.428, 10.447, 1.959], [8.149, 12.724, 11.142], [5.819, 0.369, 0.275], [9.122, 11.681, 8.572], [1.034, 6.864, 13.486], [9.205, 6.705, 10.942], [11.29, 13.565, 14.135], [1.197, 4.065, 1.838], [3.695, 10.282, 4.476], [4.89, 6.292, 12.184], [10.238, 3.461, 8.962], [6.87, 0.743, 2.998], [6.223, 6.69, 3.348], [7.531, 5.869, 13.403], [14.206, 9.25, 6.89], [3.741, 3.353, 13.588], [2.099, 9.76, 13.11], [8.123, 3.212, 12.262], [6.715, 12.508, 7.26], [8.576, 3.069, 2.466], [1.715, 1.451, 8.476], [4.856, 12.419, 0.562], [0.931, 7.551, 8.618], [2.527, 1.394, 4.641], [8.031, 10.778, 4.382], [10.995, 8.272, 13.011], [10.428, 14.294, 7.572], [11.934, 1.75, 6.334], [7.691, 11.8, 0.422], [6.209, 1.79, 7.82], [8.05, 10.234, 12.765], [2.082, 13.621, 9.701], [0.312, 12.402, 7.743], [2.844, 5.607, 3.623], [1.808, 14.254, 13.564], [8.49, 14.269, 13.816], [1.369, 5.269, 11.116], [11.031, 1.294, 3.63], [10.217, 9.923, 6.15], [2.846, 4.539, 6.357], [14.652, 12.813, 0.406], [1.53, 2.539, 11.953], [14.144, 10.917, 13.082], [3.123, 7.451, 6.749], [8.667, 7.434, 6.834], [12.242, 1.595, 12.039], [7.978, 0.084, 6.09], [9.819, 13.433, 3.544], [4.799, 9.75, 9.645], [9.285, 9.001, 2.39], [4.82, 2.793, 3.439], [12.253, 4.432, 0.458], [5.576, 1.689, 11.998], [13.468, 5.078, 10.04], [13.244, 6.828, 5.611], [12.023, 9.398, 8.78], [14.322, 6.342, 1.137], [2.624, 13.794, 2.941], [3.504, 6.091, 14.755], [14.371, 2.975, 3.978]], "Te": [[0.992, 7.714, 4.204], [11.486, 4.384, 12.104], [1.005, 11.915, 4.333], [3.319, 10.907, 7.162], [12.66, 12.383, 9.174], [11.342, 11.889, 1.625], [13.505, 0.681, 2.494], [1.895, 9.911, 10.085], [14.425, 2.1, 14.032], [2.937, 9.476, 1.185], [3.297, 1.615, 0.982], [11.154, 6.512, 7.891], [6.406, 4.482, 1.151], [3.777, 12.337, 12.628], [5.249, 9.103, 12.559], [13.592, 2.113, 9.61], [5.16, 12.679, 3.806], [9.581, 0.933, 10.174], [8.123, 8.959, 9.523], [6.178, 8.902, 5.46], [12.068, 4.569, 3.385], [10.153, 6.374, 0.354], [5.799, 13.931, 9.647], [10.86, 11.568, 12.176], [3.929, 0.247, 6.84], [12.84, 9.112, 0.217], [14.725, 13.64, 11.51], [4.925, 7.05, 8.918], [13.296, 8.062, 11.13], [6.504, 8.567, 1.268], [9.43, 3.228, 6.266], [11.907, 9.094, 3.963], [14.749, 4.715, 7.076], [7.692, 4.556, 9.649], [9.752, 2.064, 0.145], [9.036, 6.565, 3.914], [0.017, 0.147, 6.436], [5.926, 4.034, 5.865], [4.206, 3.141, 9.901], [11.697, 12.625, 5.489]]}}, "structure_relaxed_by_dft": {"cubic_cell_side_angstrom": 15.03, "positions_angstrom": {"Sb": [[0.317, 10.513, 2.214], [8.362, 13.285, 11.421], [5.954, 0.388, 0.511], [9.377, 11.742, 9.16], [1.324, 6.986, 13.258], [9.315, 7.104, 11.092], [11.582, 14.114, 14.655], [1.206, 3.974, 1.778], [4.096, 10.482, 4.532], [4.999, 6.555, 12.154], [10.306, 3.765, 8.922], [6.921, 1.007, 3.126], [6.19, 6.75, 3.529], [7.608, 6.384, 13.367], [14.345, 9.179, 7.091], [3.635, 3.361, 13.788], [2.462, 10.151, 13.347], [8.148, 3.671, 12.322], [7.05, 12.619, 7.675], [8.539, 3.364, 2.399], [1.79, 1.076, 8.579], [5.21, 12.631, 0.74], [0.951, 7.453, 8.625], [2.657, 1.266, 4.796], [8.288, 10.861, 4.579], [11.004, 8.433, 13.116], [10.988, 14.477, 7.668], [12.006, 1.801, 6.217], [8.181, 12.085, 0.761], [6.33, 2.086, 8.158], [8.588, 10.873, 13.202], [2.117, 13.553, 9.979], [0.323, 12.383, 7.973], [2.744, 5.534, 3.638], [1.627, 14.567, 14.049], [8.718, 14.654, 14.393], [1.425, 5.062, 11.104], [11.035, 1.32, 3.549], [10.446, 9.942, 6.272], [2.774, 4.578, 6.399], [14.747, 12.812, 0.525], [1.383, 2.396, 12.211], [14.53, 10.995, 13.381], [3.077, 7.489, 6.703], [8.838, 7.516, 6.852], [11.993, 1.601, 11.935], [8.4, 14.854, 6.43], [9.781, 13.772, 3.931], [4.628, 9.957, 9.501], [9.128, 9.166, 2.363], [4.768, 2.91, 3.616], [12.642, 4.637, 0.175], [5.733, 1.988, 12.295], [13.746, 4.892, 10.045], [13.405, 6.908, 5.538], [12.268, 9.309, 9.117], [14.778, 6.581, 0.595], [3.001, 13.978, 3.032], [3.647, 6.114, 14.727], [14.454, 2.952, 3.795]], "Te": [[0.901, 7.77, 4.205], [11.709, 4.453, 12.126], [1.349, 12.207, 4.397], [3.214, 10.985, 7.132], [13.044, 12.135, 9.564], [11.556, 12.228, 1.659], [13.521, 0.577, 2.497], [1.85, 9.852, 10.208], [14.656, 1.961, 14.333], [2.67, 9.48, 1.126], [3.282, 1.818, 1.074], [11.284, 6.504, 7.881], [6.446, 4.856, 1.229], [3.938, 12.713, 13.105], [5.272, 9.27, 12.732], [13.741, 1.994, 9.748], [5.481, 12.926, 4.065], [9.701, 1.095, 10.287], [8.059, 9.208, 9.588], [6.407, 9.161, 5.759], [12.431, 4.807, 3.087], [10.459, 6.467, 0.15], [5.955, 14.13, 9.838], [11.097, 12.19, 12.55], [4.061, 0.177, 6.985], [13.319, 9.078, 0.306], [0.006, 13.737, 11.863], [5.041, 7.275, 8.789], [13.393, 7.95, 11.404], [6.333, 8.866, 1.672], [9.556, 3.219, 6.288], [11.931, 9.121, 4.033], [14.94, 4.768, 7.093], [7.676, 4.565, 9.531], [9.497, 2.39, 14.991], [9.021, 6.692, 3.95], [14.959, 14.961, 6.728], [5.928, 4.094, 6.042], [4.319, 3.01, 10.047], [11.927, 12.814, 5.498]]}}, "structure_as_vasp_had_left_it": {"cubic_cell_side_angstrom": 15.036, "positions_angstrom": {"Sb": [[0.309, 10.496, 2.223], [8.362, 13.28, 11.404], [5.943, 0.393, 0.498], [9.375, 11.742, 9.127], [1.328, 6.993, 13.274], [9.326, 7.084, 11.106], [11.586, 14.107, 14.616], [1.208, 3.983, 1.772], [4.043, 10.496, 4.561], [5.016, 6.53, 12.163], [10.314, 3.763, 8.934], [6.919, 1.007, 3.126], [6.19, 6.771, 3.514], [7.624, 6.355, 13.399], [14.349, 9.187, 7.099], [3.644, 3.361, 13.797], [2.439, 10.126, 13.353], [8.164, 3.635, 12.341], [7.041, 12.626, 7.647], [8.553, 3.368, 2.409], [1.783, 1.097, 8.576], [5.2, 12.63, 0.74], [0.961, 7.471, 8.649], [2.636, 1.278, 4.782], [8.284, 10.867, 4.569], [11.002, 8.442, 13.131], [10.996, 14.482, 7.681], [12.023, 1.811, 6.233], [8.173, 12.1, 0.755], [6.324, 2.085, 8.152], [8.566, 10.862, 13.199], [2.116, 13.57, 9.979], [0.329, 12.389, 7.952], [2.749, 5.554, 3.632], [1.634, 14.561, 14.044], [8.718, 14.647, 14.358], [1.439, 5.069, 11.107], [11.037, 1.33, 3.562], [10.445, 9.958, 6.285], [2.8, 4.598, 6.402], [14.748, 12.817, 0.545], [1.394, 2.392, 12.211], [14.529, 10.996, 13.395], [3.081, 7.519, 6.708], [8.818, 7.53, 6.872], [12.018, 1.599, 11.948], [8.404, 14.876, 6.426], [9.778, 13.779, 3.935], [4.669, 9.949, 9.558], [9.18, 9.157, 2.371], [4.759, 2.921, 3.594], [12.639, 4.625, 0.172], [5.728, 1.964, 12.296], [13.753, 4.915, 10.046], [13.395, 6.893, 5.567], [12.267, 9.321, 9.131], [14.784, 6.565, 0.608], [2.985, 13.986, 3.021], [3.657, 6.12, 14.745], [14.457, 2.966, 3.799]], "Te": [[0.888, 7.775, 4.221], [11.696, 4.457, 12.133], [1.351, 12.204, 4.413], [3.263, 11.051, 7.179], [13.055, 12.152, 9.567], [11.583, 12.24, 1.642], [13.522, 0.591, 2.488], [1.865, 9.879, 10.225], [14.661, 1.97, 14.337], [2.681, 9.481, 1.148], [3.287, 1.795, 1.073], [11.282, 6.516, 7.906], [6.449, 4.843, 1.217], [3.92, 12.703, 13.094], [5.283, 9.258, 12.734], [13.754, 2.005, 9.749], [5.478, 12.92, 4.035], [9.717, 1.08, 10.29], [8.063, 9.198, 9.592], [6.4, 9.149, 5.739], [12.43, 4.827, 3.094], [10.46, 6.474, 0.166], [5.945, 14.15, 9.811], [11.08, 12.172, 12.514], [4.054, 0.191, 6.971], [13.32, 9.074, 0.317], [15.029, 13.731, 11.866], [5.039, 7.267, 8.803], [13.404, 7.959, 11.418], [6.376, 8.871, 1.633], [9.559, 3.228, 6.291], [11.943, 9.128, 4.046], [14.952, 4.778, 7.115], [7.68, 4.554, 9.555], [9.522, 2.358, 15.02], [9.025, 6.691, 3.959], [14.96, 14.981, 6.712], [5.926, 4.116, 6.033], [4.312, 3.015, 10.045], [11.932, 12.815, 5.498]]}}, "notes_on_the_results": {"why_null": "Values of youngs_modulus_gpa, bulk_modulus_gpa and shear_modulus_gpa that aren't known to be sound are left out."}, "run_times": ["melt and quench on a learned NEP in LAMMPS, and an anneal on PET-MAD-S 1.6, 6 runs (100 atoms): 1,214 to 1,377 s each on 4 vCPUs (AMD EPYC).", "r²SCAN+rVV10 relaxation in our DFT code, 6 runs (100 atoms): 82 to 200 s each on 8 vCPUs (Intel Xeon).", "r²SCAN optical spectrum and HSE06 levels in our DFT code, 6 runs (100 atoms): 186 to 379 s each on 16 vCPUs (Intel Xeon)."]}